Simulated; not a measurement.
{"formula": "MgHgSe2", "space_group": "P3m1", "property": "spontaneous polarisation and its reversal", "method": {"name": "r²SCAN+rVV10, with a search for a non-polar structure from which the Berry phase could be followed, at 0 K", "program": "The DFT code, with our own scripts for that search", "known_error": "In our tests on eight crystals a second program repeated the reference's energy within about 4 meV per atom, but those references all had sound paths to their crystals, and lay less than 200 meV per atom above them."}, "notes": ["The reference was relaxed with its symmetry held, and is given with its own axes, origin and order of sites.", "The values leave out spin–orbit coupling.", "The remaining notes are on the crystal's structure and ground state.", "Without spin–orbit coupling, a narrow gap in r²SCAN+rVV10 of a compound of Sb, Te, Hg or Tl can be too wide as well as too narrow."], "caution": "Some of these results are doubtful; see the notes after them.", "structure": {"cell": {"a": 4.279, "c": 6.94}, "sites": [["Mg", "1a", 0, 0, 0], ["Hg", "1b", "1/3", "2/3", 0.4892], ["Se", "1a", 0, 0, 0.6283], ["Se", "1b", "1/3", "2/3", 0.106]], "relaxed_in": "r²SCAN+rVV10", "starting_structure": "a calculated one from the Open Quantum Materials Database"}, "values": {"spontaneous_polarisation_μC_per_cm2": null, "switching_barrier_upper_bound_meV_per_atom": null, "polar_well_depth_upper_bound_meV_per_atom": null, "ideal_switching_field_upper_bound_MV_per_cm": null, "reference_energy_above_the_crystal_meV_per_atom": 98.6, "reference_structure": {"space_group": "P-6m2", "cell": {"a": 4.532, "c": 5.974}, "sites": [["Mg", "1a", 0, 0, 0], ["Hg", "1d", "1/3", "2/3", 0.5], ["Se", "1b", 0, 0, 0.5], ["Se", "1c", "1/3", "2/3", 0]]}}, "ground_state": {"method": "r²SCAN+rVV10", "program": "dft", "energy_above_hull_meV_per_atom": 38, "magnetic_order": "none"}, "notes_on_the_results": {"notes": ["No polarisation or barrier is given. The reference is a non-polar structure halfway to the reversed crystal, but it has no gap, or one under 0.15 eV, in r²SCAN+rVV10 (whose gaps are usually too narrow). Each atom is taken straight to a nearby place of its kind in the reversed copy, so routes on which a group turns far, and most on which layers slide, aren't tried.", "With no path to it, a reference this high says little of how firmly the crystal is polar, and no depth is given for the polar well.", "The search went on to far references, which take a large shear, or a shift of over 1.2 Å for some atom or 0.56 Å as a root mean square. Their paths' values are printed only for comparison, since a real crystal may well not switch by so long a route.", "A far one, in space group C2/m, lies 40.6 meV per atom above the crystal. Its unrelaxed path's barrier is 135 meV per atom, and it carries 51.6 μC/cm².", "A far one, in space group P4/mmm, lies 60.5 meV per atom above the crystal. It gives no polarisation, since it has no gap, or one under 0.15 eV, in r²SCAN+rVV10 (whose gaps are usually too narrow)."]}, "run_times": {"this_property": ["r²SCAN+rVV10 relaxation, 4 runs (4 atoms): from 12 s (245 k-points, 8 steps) to 23 s (500 k-points, 6 steps) on 4 vCPUs (AMD EPYC), summing to 68 s.", "r²SCAN+rVV10 relaxation, 5 runs (4 atoms): from 7 s (196 k-points, 3 steps) to 20 s (2,475 k-points, 4 steps) on 16 vCPUs (AMD EPYC), summing to 72 s.", "The learned potential PET-OMat, screening of polarisation-switching paths (4 atoms, 2 paths): 9 s on 4 vCPUs (AMD EPYC).", "r²SCAN+rVV10 single point with band energies (4 atoms, 256 k-points, bands at 622 k-points): 14 s on 16 vCPUs (AMD EPYC).", "r²SCAN+rVV10 single point with band energies (4 atoms, 256 k-points, bands at 14 k-points): 12 s on 4 vCPUs (AMD EPYC).", "r²SCAN+rVV10 single point with Berry-phase polarisation, 9 runs (4 atoms, 1,008 k-points): 28 to 56 s each on 16 vCPUs (AMD EPYC), summing to 5.8 min.", "r²SCAN+rVV10 single point with Berry-phase polarisation (4 atoms, 1,008 k-points): 47 s on 4 vCPUs (AMD EPYC).", "Together these used 2.1 vCPU-hours."]}}